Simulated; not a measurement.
{"formula": "Cs3K3PbI8", "space_group": "R-3m", "property": "electric field gradients and quadrupole couplings", "method": {"name": "r²SCAN+rVV10", "program": "dft", "known_error": "In our tests on 74 crystals, 83 quadrupole couplings of various elements lay typically 10% from the measured ones, and within 25% four times in five, though small ones can be far off."}, "notes": ["The gradients are for atoms at rest. Vzz is the tensor's principal value of largest size. A coupling is the size of eQVzz/h, for the isotope's tabulated quadrupole moment Q (Stone, IAEA, INDC(NDS)-0833, 2021). A site's number counts its element's sites in the structure's order.", "Spin–orbit coupling is left out, which can move the gradients at and beside Pb and I. In our tests it moved some heavy elements' by next to nothing, and Bi's in Bi₂Se₃ by over half.", "We haven't compared a gradient at Pb with measurement, so the known error doesn't cover it.", "The remaining notes are on the crystal's structure and ground state.", "Without spin–orbit coupling, the gap in r²SCAN+rVV10 of a halide of Tl or Pb is typically about 10% too narrow.", "With spin–orbit coupling a gap in r²SCAN+rVV10 is usually too narrow, so it needn't be nearer the real one than the gap without."], "values": {"sites": {"Cs": {"Vzz_1e21_V_per_m2": -5.02, "asymmetry": 0.2, "isotope": "133Cs", "quadrupole_coupling_size_MHz": 0.416, "highest_NQR_line_MHz": 0.089}, "K": {"Vzz_1e21_V_per_m2": 0.56, "asymmetry": 0.35, "isotope": "39K", "quadrupole_coupling_size_MHz": 0.814, "highest_NQR_line_MHz": 0.416}, "Pb": {"Vzz_1e21_V_per_m2": 1.08, "asymmetry": 0.0}, "I1": {"Vzz_1e21_V_per_m2": 1.59, "asymmetry": 0.0, "Vzz_axis": "along c", "isotope": "127I", "quadrupole_coupling_size_MHz": 26.4, "highest_NQR_line_MHz": 7.92}, "I2": {"Vzz_1e21_V_per_m2": 15.1, "asymmetry": 0.11, "Vzz_axis": "towards a neighbouring Pb", "isotope": "127I", "quadrupole_coupling_size_MHz": 252, "highest_NQR_line_MHz": 75.3}}}, "structure": {"cell": {"a": 10.04, "c": 26.423}, "sites": [["Cs", "9d", 0.5, 0, 0.5], ["K", "9e", 0.5, 0, 0], ["Pb", "3a", 0, 0, 0], ["I", "6c", 0, 0, 0.2591], ["I", "18h", 0.1551, 0.8449, 0.0694]], "relaxed_in": "r²SCAN+rVV10", "starting_structure": "a calculated one from the Alexandria database"}, "ground_state": {"method": "r²SCAN+rVV10", "program": "dft", "energy_above_hull_meV_per_atom": 38, "magnetic_order": "none"}, "notes_on_the_results": {"notes": ["By Löwdin's projections, I1's p orbital along the axis of Vzz holds 1.85 electrons, and the two across it 1.86 each on average; I2's p orbital along the axis of Vzz holds 1.75 electrons, and the two across it 1.87 each on average. These counts move charge from anions to cations, so they compare only between sites with like neighbours, and to about 0.03 electron. In our tests an imbalance of under 0.2 electron followed the gradient poorly."]}, "run_times": {"this_property": ["r²SCAN+rVV10 single point with electric field gradients (15 atoms, 4×4×4 k-mesh): 61 s on 4 vCPUs (Intel Xeon).", "r²SCAN+rVV10 single point (15 atoms, 4×4×4 k-mesh): 89 s on 4 vCPUs (Intel Xeon).", "Together these used 10 vCPU-minutes."]}}